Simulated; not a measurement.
{"formula": "Ba2(TeO2)(TeO3)", "space_group": "Pm", "property": "refractive index and optical absorption", "method": {"name": "r²SCAN by independent particles, moved to HSE06's gap, without excitons, local fields, phonons or spin–orbit coupling", "program": "dft", "known_error": "In our tests on 54 crystals with direct gaps over 1.2 eV, it missed the refractive index measured below the gap by 3% on average, while Abbe numbers were about a quarter too high, and absorption near the edge was often only half the measured."}, "notes": ["Local fields, which are strong in a molecule or a molecular ion, would lower the index most along its bonds, and can halve the birefringence. If p, d or f levels of Te form a band edge, spin–orbit coupling mixes them, which can brighten a weak or forbidden transition, though not one that parity forbids, and can shrink the spread between polarisations.", "The onsets share the error of HSE06's gap. In our tests on 150 semiconductors to which it gave 1 to 4 eV, HSE06 missed the measured gap by 0.3 eV on average, and was up to about 1 eV too narrow in ionic ones."], "caution": "Some of these results are doubtful; see the notes after them.", "values": {"refractive_index_at_long_wavelengths": 2.0, "electronic_permittivity": 4.0, "refractive_index_at_589_nm": 2.08, "refractive_index_at_589_nm_by_polarisation": {"along c": 2.01, "perpendicular to the bc plane": 2.11, "along b": 2.13}, "birefringence_at_long_wavelengths": 0.098, "birefringence_at_589_nm": 0.121, "abbe_number": null, "onset_of_direct_absorption_at_1_per_μm_eV": 2.68, "onset_above_band_gap_eV": 1.19, "onset_of_direct_absorption_at_10_per_μm_eV": 4.21, "direct_absorption_at_589_nm_per_μm": 0.15, "efficiency_of_an_ideal_solar_cell_0.5_μm_thick_by_direct_absorption_percent": 6.5}, "structure": {"cell": {"a": 4.557, "b": 5.973, "c": 7.169, "beta": 107.08}, "sites": [["Ba", "1a", 0, 0, 0], ["Ba", "1b", 0.3273, 0.5, 0.6427], ["Te", "1a", 0.7165, 0, 0.4633], ["Te", "1b", 0.604, 0.5, 0.1764], ["O", "1a", 0.2917, 0, 0.4289], ["O", "2c", 0.4915, 0.2592, 0.9894], ["O", "2c", 0.8311, 0.2358, 0.642]], "relaxed_in": "r²SCAN", "starting_structure": "a calculated one from the Alexandria database"}, "ground_state": {"method": "r²SCAN", "program": "dft", "energy_above_hull_meV_per_atom": 83, "magnetic_order": "none"}, "notes_on_the_results": {"notes": ["Every transition is moved up by 0.71 eV, which makes the least direct gap 1.77 eV, as in HSE06. The band gap in HSE06 is 1.48 eV, and without phonons nothing is absorbed between the two.", "The transition across r²SCAN's least direct gap, at Γ, is forbidden or nearly so: its Kane energy 2|p|²/m is under 0.01 eV. No transition at that point up to 3.0 eV higher has a mean Kane energy of 1 eV.", "Direct absorption that is under 1 per μm, but can still matter in a thick piece, begins at the least direct gap of 1.77 eV.", "Some polarisation reaches 1 per μm at 2.58 eV, and at 3.97 eV all of them do, a spread of 1.39 eV. The first polarisation lies along b and the last perpendicular to the ab plane, 90° apart. In between, the strongest absorption falls back to 1.5 per μm, at 2.76 eV.", "Up to 9 eV, the mean ε₂, smoothed by 0.1 eV, has peaks of 3.7 at 5.3 eV, 4.3 at 6.8 eV and 4.5 at 7.2 eV.", "Light of 589 nm lies above the direct gap, so the index there is the real part of a complex one, which we haven't tested and which can change fast with the wavelength. The mean index rises by 0.0709 from 656 to 486 nm, for an Abbe number of 15.3, which doesn't count, since the crystal absorbs at or near those wavelengths.", "Sunlight (AM1.5G) offers 29.5 mA/cm² above the band gap of 1.48 eV, of which a film 500 nm thick on a mirror, with no reflection at its front, absorbs 6.2 by direct transitions. With only the radiative loss of a perfect absorber with that gap, a film's efficiency would be 6.5%.", "The remaining notes are on the crystal's structure and ground state.", "The crystal's relaxation began in space group P1 with 9 atoms in the primitive cell, and ended within 0.03 Å of the higher symmetry of space group Pm.", "At its size, the gap in r²SCAN is typically 20 to 40% too narrow, by our tests, and can be under half the real one."]}, "run_times": {"this_property": ["HSE06 single point with band energies (9 atoms, 96 k-points, bands at 4 k-points): 26 s on 16 vCPUs (AMD EPYC).", "r²SCAN single point with independent-particle optics (9 atoms, 168 k-points, 84-point k-mesh for the optics, 88 bands, k·p interpolation between the k-points): 70 s on 4 vCPUs (AMD EPYC).", "r²SCAN single point with independent-particle optics (9 atoms, 168 k-points, 1 k-point for the optics, 24 empty bands): 46 s on 4 vCPUs (AMD EPYC).", "Together these used 15 vCPU-minutes."]}}